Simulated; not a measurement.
{"formula": "CaLaCrTiO6", "space_group": "Pc", "property": "dielectric response", "method": {"name": "r²SCAN+U (U = 1 eV on Cr and 1.4 eV on Ti) finite displacements for the vibrations and the Born charges, by forces and Berry phases, and HSE06 perturbation theory for the electronic permittivity, at 0 K, in its magnetic order", "program": "dft", "known_error": "In our tests of this method on magnetic insulators in which HSE06 gave a value, most of them with a U, the electronic permittivity was typically 5% from the measured one (12 crystals, whose mean errors reached 10%), and the static one typically 7% (15, many measured at room temperature, whose mean errors reached 21%)."}, "notes": ["Perturbation theory here doesn't take r²SCAN with spin, so the electronic permittivity is HSE06's, on the same structure.", "The indices and the reflectance, at normal incidence, hold well below the gap and above the vibrations, and the polarisability is by Clausius and Mossotti's relation. A single permittivity is a mean over directions, and the single index and the reflectance follow from the mean electronic permittivity. The principal indices are listed lowest first, and the birefringence is their spread.", "Tensors have x along a and y in the plane of a and b, and a Born tensor is that of the atom at its site's listed position, with a row for each direction of the field. An element's sites are numbered in the structure's order.", "The listed frequencies are harmonic, at Γ and transverse, with each degenerate set given once. Stability away from Γ wasn't calculated.", "The static permittivity is for a cell that keeps its shape, so it leaves out any part from a piezoelectric strain.", "The remaining notes are on the crystal's structure and ground state.", "In our tests on oxides, the gap in r²SCAN with a U missed measured ones by 0.5 eV on average, and was about as often too wide as too narrow.", "r²SCAN+U can choose the wrong magnetic order, or give one to a crystal that really has none."], "values": {"static_permittivity": 27.9, "electronic_permittivity": 4.95, "ionic_permittivity": 22.9, "refractive_index": 2.23, "principal_refractive_indices": [2.221, 2.224, 2.23], "birefringence": 0.009, "reflectance_below_the_gap": 0.144, "electronic_polarisability_Å3_per_formula_unit": 15.6, "static_permittivity_tensor": [[27.1, 0, -0.5], [0, 28.4, 0], [-0.5, 0, 28.1]], "electronic_permittivity_tensor": [[4.97, 0, -0.01], [0, 4.93, 0], [-0.01, 0, 4.95]], "born_charges_e": [{"site": "Ca", "mean": 2.48, "tensor": [[2.53, 0.13, -0.04], [0.09, 2.48, -0.01], [0.04, -0.04, 2.44]]}, {"site": "La", "mean": 4.3, "tensor": [[4.46, 0.26, -0.07], [0.27, 4.22, 0.02], [0.06, -0.06, 4.24]]}, {"site": "Cr", "mean": 3.64, "tensor": [[3.65, 0.15, 0.19], [-0.05, 3.63, -0.05], [-0.1, -0.04, 3.63]]}, {"site": "Ti", "mean": 6.14, "tensor": [[6.17, 0.28, -0.38], [-0.13, 6.1, 0.09], [0.23, 0.09, 6.14]]}, {"site": "O1", "mean": -2.81, "tensor": [[-3.01, 1.12, -0.08], [1.1, -3.39, -0.45], [-0.15, -0.41, -2.03]]}, {"site": "O2", "mean": -2.73, "tensor": [[-3.0, 1.16, 0.37], [1.06, -3.2, -0.01], [0.28, 0.08, -1.98]]}, {"site": "O3", "mean": -2.79, "tensor": [[-3.28, 1.05, 0.35], [1.14, -3.07, 0.15], [0.32, 0.23, -2.02]]}, {"site": "O4", "mean": -2.72, "tensor": [[-1.79, 0.07, -0.08], [0.11, -2.14, -0.05], [-0.25, -0.1, -4.22]]}, {"site": "O5", "mean": -2.8, "tensor": [[-2.54, 0.07, -0.17], [0.1, -1.63, -0.01], [-0.25, -0.08, -4.23]]}, {"site": "O6", "mean": -2.72, "tensor": [[-3.2, 1.04, -0.09], [1.16, -2.99, -0.28], [-0.18, -0.16, -1.97]]}], "infrared_active_frequencies_cm-1": [93, 105, 106, 134, 154, 157, 160, 162, 166, 171, 173, 174, 185, 196, 202, 216, 227, 241, 267, 267, 277, 287, 296, 300, 309, 327, 331, 335, 337, 337, 341, 349, 356, 363, 384, 392, 393, 396, 431, 441, 447, 457, 458, 488, 507, 514, 528, 532, 539, 547, 550, 561, 562, 567, 701, 745, 766], "permittivity_that_each_adds": [0.21, 0.04, 0.14, 0.02, 1.51, 0.29, 0.28, 1.47, 0.01, 1.39, 0.39, 2.21, 0.03, 0.58, 1.15, 0.19, 0.45, 0.05, 0.07, 0.16, 0.13, 0.4, 0.26, 0.0, 1.54, 1.1, 0.32, 1.27, 1.33, 0.52, 0.89, 1.92, 0.52, 0.01, 0.02, 0.0, 0.15, 0.3, 0.0, 0.02, 0.02, 0.05, 0.01, 0.01, 0.0, 0.01, 0.44, 0.1, 0.53, 0.01, 0.34, 0.0, 0.02, 0.04, 0.0, 0.0, 0.0], "other_optical_frequencies_cm-1": [], "highest_polar_longitudinal_frequency_cm-1": 766}, "structure": {"cell": {"a": 5.449, "b": 5.483, "c": 9.446, "beta": 125.23}, "sites": [["Ca", "2a", 0, 0.2113, 0], ["La", "2a", 0.4877, 0.2764, 0.5009], ["Cr", "2a", 0.7414, 0.2509, 0.2499], ["Ti", "2a", 0.2432, 0.25, 0.7515], ["O", "2a", 0.0602, 0.0304, 0.2857], ["O", "2a", 0.4128, 0.4658, 0.2102], ["O", "2a", 0.4869, 0.0322, 0.7157], ["O", "2a", 0.5663, 0.2625, 0.9985], ["O", "2a", 0.9279, 0.2328, 0.502], ["O", "2a", 0.9963, 0.4611, 0.7896]], "relaxed_in": "r²SCAN+U (U = 1 eV on Cr and 1.4 eV on Ti)", "starting_structure": "a calculated one from the Materials Project"}, "ground_state": {"method": "r²SCAN+U", "program": "dft", "energy_above_hull_meV_per_atom": 2, "magnetic_order": "antiferromagnetic"}, "notes_on_the_results": {"notes": ["Of the 22.9 that the ions add to the mean permittivity, 2.21 comes from the vibration at 174 cm⁻¹ (kinetic energy 48% La, 33% O and 10% Cr) and 1.92 from that at 349 cm⁻¹ (71% O and 25% Ti). The lowest vibration that adds 0.1 or more is at 93 cm⁻¹ (87% La), and adds 0.21. The polar vibrations' mean frequency, weighted by what each adds and taken over inverse squares, is 218 cm⁻¹.", "The lowest optical vibration's kinetic energy is 87% La, and the highest one's 100% O.", "For comparison, the crystal was relaxed again and calculated wholly in PBEsol, with a U of 2.8 eV on Cr. Its volume there is 1.7% smaller. Its gap on the k-mesh is then 2.08 eV. That gives a mean electronic permittivity of 6.14 and a static one of 29.5, with the lowest vibration at 92 cm⁻¹. That relaxation, and any run in PBEsol with phonons or Berry phases, count in this record's times, but not in its values."]}, "run_times": {"this_property": ["r²SCAN+U finite-difference Γ-point phonons with their ground state (20 atoms, 72 k-points, spin-polarised): 17 min on 16 vCPUs (AMD EPYC).", "r²SCAN+U single point with Berry-phase polarisation, 21 runs (20 atoms, 144 k-points, spin-polarised): 27 to 56 s each on 16 vCPUs, summing to 15 min.", "r²SCAN+U single point with Berry-phase polarisation, 31 runs (20 atoms, 144 k-points, spin-polarised): 76 s to 5.1 min each on 4 vCPUs, summing to 75 min.", "r²SCAN+U single point with Berry-phase polarisation, 9 runs (20 atoms, 144 k-points, spin-polarised): 5 s each on one H100 GPU, summing to 43 s.", "HSE06 single point (20 atoms, 24 k-points, spin-polarised): 58 s on 16 vCPUs (AMD EPYC).", "HSE06 DFPT permittivity and Born charges with their ground state (20 atoms, 24 k-points, further k-points of its own for the field's response, spin-polarised): 7.4 min on 32 vCPUs (AMD EPYC).", "PBEsol+U single point, 2 runs (20 atoms, spin-polarised): 41 s (36 k-points) and 82 s (200 k-points) on 4 vCPUs.", "PBEsol+U relaxation (20 atoms, 36 k-points, spin-polarised, 6 steps): 37 s on 4 vCPUs (AMD EPYC 9R45).", "PBEsol+U single point with band energies, 2 runs (20 atoms, 200 k-points, spin-polarised): 3.1 min (bands at 51 k-points) and 4.4 min (bands at 153 k-points) on 4 vCPUs (Intel Xeon 6975P-C).", "PBEsol+U single point with band energies (20 atoms, 200 k-points, bands at 15 k-points, spin-polarised): 38 s on 16 vCPUs (AMD EPYC).", "PBEsol+U DFPT Γ-point phonons, permittivity and Born charges with their ground state (20 atoms, 72 k-points, further k-points of its own for the field's response, spin-polarised): 13 s on one H100 GPU.", "Together these used 19 vCPU-hours and 56 s of an H100."]}}